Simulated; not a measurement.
{"formula": "CsReO2F4", "space_group": "P-42_1m", "property": "relaxed structure and formation energy", "method": {"name": "r²SCAN+rVV10", "program": "our DFT code"}, "notes": ["The values with spin–orbit coupling rest on a further run, with no atom moved. All the others leave it out. In our tests on six compounds, our DFT code and VASP differed by 0.01 eV per atom on average in the coupling's effect on the formation energy.", "The hull is built from a list of measured and predicted phases of these elements, in the same method. Most of those were relaxed by a learned potential and then loosely by DFT, which in a few left the potential's cell as it was.", "In our tests the cohesive energies of 22 transition metals missed by 0.4 eV per atom on average, and a compound carries its elements' errors in proportion.", "A label such as F1 counts that element's sites, in the structure's order.", "The formation energy is relative to bcc Cs, hcp Re, O₂ molecules and F₂ molecules.", "The gap of a halide in r²SCAN+rVV10 is typically 25 to 35% too narrow, by our tests.", "With spin–orbit coupling a gap in r²SCAN+rVV10 is usually too narrow, so it needn't be nearer the real one than the gap without."], "caution": "Some of these results are doubtful; see the notes after them.", "structure": {"cell": {"a": 6.519, "c": 8.426}, "sites": [["Cs", "2c", 0, 0.5, 0.1951], ["Re", "2c", 0, 0.5, 0.6956], ["O", "4e", 0.1428, 0.6428, 0.5682], ["F", "4e", 0.1368, 0.6368, 0.8753], ["F", "4e", 0.3001, 0.8001, 0.2696]], "relaxed_in": "r²SCAN+rVV10", "before_relaxation": {"source": "a calculated one, made by putting other elements into a structure from the Materials Project or the Crystallography Open Database and relaxing it with the learned potential PET-OMat", "space_group": "P-42_1m", "cell": {"a": 6.288, "c": 11.289}, "sites": [["Cs", "2c", 0, 0.5, 0.1184], ["Re", "2c", 0, 0.5, 0.7352], ["O", "4e", 0.1507, 0.6507, 0.6399], ["F", "4e", 0.1433, 0.6433, 0.8744], ["F", "4e", 0.2876, 0.7876, 0.2402]]}}, "values": {"formation_energy_eV_per_atom": -2.444, "energy_above_hull_meV_per_atom": 55, "cohesive_energy_eV_per_atom": 4.7, "band_gap_eV": 3.83, "gap_is_direct": false, "least_direct_gap_eV": 3.85, "density_g_per_cm3": 3.96, "volume_Å3_per_atom": 22.38, "magnetic_order": "none", "formation_energy_with_spin_orbit_eV_per_atom": -2.434, "band_gap_with_spin_orbit_eV": 3.69, "least_direct_gap_with_spin_orbit_eV": 3.69, "dimensions_of_bonding": 3, "is_polar": false, "nearest_neighbours_Å": {"Re–O": 1.7, "Re–F": 1.87, "Cs–F": 2.84}, "neighbours": {"Cs": "6 F (2 at 2.84, 2 at 2.97 and 2 at 3.40 Å) and 2 O at 3.41 Å [distorted CsF₆O₂ hexagonal bipyramid; 2 more O at 3.85 Å]", "Re": "2 O at 1.70 Å and 4 F (2 at 1.87 and 2 at 1.97 Å) [ReO₂F₄ octahedron, uneven bonds, angles 80 to 102°]", "O": "1 Re at 1.70 Å and 1 Cs at 3.41 Å", "F1": "1 Re at 1.97 Å and 2 Cs at 2.97 and 3.40 Å", "F2": "1 Re at 1.87 Å and 1 Cs at 2.84 Å"}, "lowest_mixture_of_other_formulas": [{"formula": "CsRe3O6F10", "space_group": "P-1", "share_of_atoms": 0.357, "formation_energy_eV_per_atom": -2.303, "structure_is_from": "the Materials Project"}, {"formula": "Cs2ReO3F3", "space_group": "Pnma", "share_of_atoms": 0.321, "formation_energy_eV_per_atom": -2.526, "structure_is_by_analogy": true}, {"formula": "CsReOF6", "space_group": "P2_1/c", "share_of_atoms": 0.321, "formation_energy_eV_per_atom": -2.554, "structure_is_from": "the Materials Project"}], "energy_above_that_mixture_meV_per_atom": 11}, "notes_on_the_results": {"notes": ["DFT reaches this structure both by itself and after a learned potential has taken the relaxation's first steps. No distortion of lower symmetry was looked for, except any that an order of spins or orbitals brings, so the crystal may be unstable against one.", "The crystal's relaxation moved far from the starting structure.", "The crystal's strongest bonds, judged by their lengths, formed layers before its relaxation, and now form a three-dimensional network. A bond that joins them, Cs–O, has shortened from 6.04 to 3.41 Å.", "The crystal lies 55 meV per atom above another structure of this formula, one built by analogy with a form of CsReO₂Cl₄, in space group P2_1/c. That structure has a formation energy of −2.499 eV per atom and 16.9 Å³ per atom, and is listed with 32 atoms in its primitive cell. On its own mesh of k-points, that structure's gap is 3.8 eV in r²SCAN+rVV10.", "No moments survive from a start with parallel spins.", "The band gap is indirect, from Z to M. The least direct gap lies at A."], "on_the_method": {"known_error": "On compounds with a large volume per atom in our tests, it missed measured formation enthalpies by 0.06 eV per atom and volumes by 1.7% on average. Its competing phases and elements may have used any of our builds. Put on one zero, their energies agreed within 0.13 meV per atom in nine of ten, but about one magnetic run in fifty ended in another state."}}, "run_times": {"relaxation_and_ground_state": ["Our DFT code, r²SCAN+rVV10 single point, 4 runs (16 atoms): from 8 s (3×3×3 k-mesh) to 50 s (32 k-points, spin-polarised) on 4 vCPUs (Intel Xeon), summing to 96 s.", "Our DFT code, r²SCAN+rVV10 relaxation, 2 runs (16 atoms, 36 k-points): 6 s (2 steps) and 18 s (11 steps) on 16 vCPUs (AMD EPYC).", "Our DFT code, r²SCAN+rVV10 relaxation, 2 runs (16 atoms): 19 s (3×3×3 k-mesh, 2 steps) and 47 s (16 k-points, 16 steps) on 4 vCPUs.", "Our DFT code, r²SCAN+rVV10 single point with band energies, 2 runs (16 atoms, 36 k-points): 10 s (bands at 43 k-points) and 11 s (bands at 30 k-points) on 16 vCPUs.", "Our DFT code, r²SCAN+rVV10+SOC single point with band energies, 2 runs (16 atoms, 3×3×3 k-mesh): 13 s (bands at 12 k-points) and 14 s (with a search for the band edges over many further k-points) on 16 vCPUs (AMD EPYC).", "Together these used 30 vCPU-minutes."]}}